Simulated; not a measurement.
{"formula": "SiS2", "space_group": "I-42d", "property": "Seebeck coefficient against doping and temperature", "of": {"carriers": "electrons"}, "method": {"name": "Boltzmann equation at a constant relaxation time, on r²SCAN's bands with spin–orbit coupling", "program": "The DFT code and BoltzTraP2 26.3.1"}, "notes": ["BoltzTraP2 interpolated the bands from 194 k-points that symmetry leaves distinct, and misses further points near the edges by about 1 meV.", "Each mass is that of one parabolic band with as many electrons and the same conductivity or Seebeck coefficient.", "The values without an axis are for grains of all orientations side by side.", "While one sign of carrier conducts, the coefficient depends on how the relaxation time changes with energy, and not on its length. The second set of values has scattering in proportion to the density of states, which in doped crystals missed measurements by more, nearly always falling short, and sometimes had the wrong sign.", "Doping only moves the Fermi level in the static crystal's bands, which is crude at 10²¹ per cm³. Phonon drag and polarons are left out, and whether the crystal can be so doped or so heated isn't calculated.", "The remaining notes are on the crystal's structure and ground state.", "The measured crystal that matches it was made under high pressure, and may be only metastable at normal pressure.", "A real form can lie above another if it is made at high pressure or temperature. DFT can also misrank two forms, as r²SCAN puts rutile above anatase, and hcp Co above bcc.", "The gap in r²SCAN is typically 20 to 30% too narrow, by our tests."], "caution": "Some of these results are doubtful; see the notes after them.", "values": {"net_doping_per_cm3": [1e+18, 1e+19, 1e+20, 1e+21], "seebeck_coefficient_microvolt_per_K": {"300 K": [-419, -230, -112, -49], "600 K": [-566, -373, -210, -98], "900 K": [-664, -467, -283, -138]}, "seebeck_coefficient_with_scattering_by_density_of_states_microvolt_per_K": {"300 K": [-359, -172, -20, -7], "600 K": [-453, -258, -85, -20], "900 K": [-527, -330, -147, -36]}, "seebeck_coefficient_by_axis_microvolt_per_K": {"a": {"300 K": [-418, -229, -112, -46], "600 K": [-566, -372, -210, -95], "900 K": [-662, -465, -281, -134]}, "c": {"300 K": [-420, -231, -110, -54], "600 K": [-567, -373, -211, -102], "900 K": [-667, -470, -286, -142]}}, "conductivity_over_relaxation_time_1e18_per_ohm_m_s": {"300 K": [0.053, 0.53, 5.0, 37], "600 K": [0.049, 0.48, 4.6, 35], "900 K": [0.042, 0.41, 4.0, 32]}, "conductivity_over_relaxation_time_by_axis_1e18_per_ohm_m_s": {"a": {"300 K": [0.044, 0.43, 4.1, 30], "600 K": [0.04, 0.4, 3.8, 28], "900 K": [0.034, 0.34, 3.2, 26]}, "c": {"300 K": [0.072, 0.72, 6.8, 51], "600 K": [0.066, 0.66, 6.2, 49], "900 K": [0.057, 0.57, 5.5, 45]}}, "fermi_level_above_the_conduction_band_bottom_eV": {"300 K": [-0.06, 0.01, 0.12, 0.31], "600 K": [-0.19, -0.06, 0.08, 0.29], "900 K": [-0.36, -0.18, 0.02, 0.26]}, "conductivity_mass_in_electron_masses": {"300 K": [0.53, 0.53, 0.56, 0.76], "600 K": [0.58, 0.58, 0.61, 0.8], "900 K": [0.68, 0.68, 0.71, 0.88]}, "seebeck_mass_in_electron_masses": {"300 K": [0.56, 0.57, 0.89, 1.7], "600 K": [0.88, 0.91, 1.1, 1.8], "900 K": [1.2, 1.3, 1.4, 1.8]}, "highest_power_factor_over_relaxation_time_1e10_W_per_m_K2_s": {"300 K": 11, "600 K": 34, "900 K": 61}, "doping_at_that_power_factor_per_cm3": {"300 K": 3e+20, "600 K": 1e+21, "900 K": 1e+21}, "seebeck_coefficient_at_that_power_factor_microvolt_per_K": {"300 K": -83, "600 K": -100, "900 K": -138}, "with_a_coefficient_of_at_least_100_microvolt_per_K": {"highest_power_factor_over_relaxation_time_1e10_W_per_m_K2_s": {"300 K": 9.4}, "doping_at_that_power_factor_per_cm3": {"300 K": 2e+20}, "seebeck_coefficient_at_that_power_factor_microvolt_per_K": {"300 K": -101}}, "gap_of_these_bands_eV": 3.52}, "structure": {"cell": {"a": 5.553, "c": 8.7}, "sites": [["Si", "4a", 0, 0, 0], ["S", "8d", 0.2177, 0.25, 0.125]], "relaxed_in": "r²SCAN", "starting_structure": "a measured one from the Crystallography Open Database"}, "ground_state": {"method": "r²SCAN", "program": "dft", "energy_above_hull_meV_per_atom": 22, "magnetic_order": "none"}, "notes_on_the_results": {"notes": ["The bands have a gap of 3.52 eV, against a gap of 3.53 eV without spin–orbit coupling.", "Within 0.3 eV of their bottom, the conduction bands have minima at Γ (one valley) and at a point near k = (0.2, 0, 0.99) (4 valleys, 0.15 eV higher). Here k is in the reciprocal axes of the conventional cell. Valleys with a barrier of under 15 meV between them count as one.", "The highest power factor is sought among the dopings of 10¹⁷ to 10²¹ per cm³ that give the coefficient the carriers' own sign, and leave the Fermi level within 0.5 eV of the gap. At 900 K it is still rising at one of those limits. At 300 K its coefficient is under 100 μV/K in size, so the carriers' own conduction of heat would leave a poor thermoelectric.", "The remaining notes are on the crystal's structure and ground state.", "The crystal lies 22 meV per atom above another structure of this formula, one built by analogy with a form of GeS₂, in space group P2_1/c, whose strongest bonds, judged by their lengths, form layers."], "on_the_method": {"known_error": "In our only tests with gaps over 1 eV in r²SCAN, on three oxides and TiCoSb, whose gaps reach 2.2 eV, it fell short of all 14 measured coefficients, typically by a third."}}, "run_times": {"this_property": ["r²SCAN+SOC single point with band energies, 2 runs (6 atoms, 75 k-points): 7 s (bands at 40 k-points) and 14 s (bands at 151 k-points) on 16 vCPUs (AMD EPYC).", "r²SCAN+SOC single point with band energies (6 atoms, 75 k-points, bands at 35 k-points): 9 s on 4 vCPUs (AMD EPYC).", "BoltzTraP2, band interpolation and Boltzmann transport (6 atoms, 16 bands, 194 irreducible k-points): 8 s on 4 vCPUs (AMD EPYC).", "BoltzTraP2, band interpolation and search for valleys (6 atoms, 16 bands, 194 irreducible k-points): 3 s on 4 vCPUs (AMD EPYC).", "Together these used 6.9 vCPU-minutes."]}}